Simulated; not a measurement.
{"material": "amorphous La₀.₆Si₀.₄O₁.₇ on GaN", "family": "amorphous insulators on GaN and silicon carbide", "design": {"channel": "GaN", "host": "La", "guest": "Si", "share": 0.4, "nitrogen": 0}, "what": "one cell of amorphous La₀.₆Si₀.₄O₁.₇", "formula": "La22O63Si15", "method": "Quenched from the melt with the learned potential PET-MAD, which also gave the vibrations, and relaxed with its cell in r²SCAN (our DFT code). The gap with vibrations is from one snapshot, so its difference from the gap at rest is noisy. A gap is at Γ. It passes over one filled level for every 20 anions, and up to as many empty ones that are spread over fewer than ten atoms. The optical permittivity is from r²SCAN in VASP.", "check_against_measurements": {"summary": "Barriers for holes were compared with 18 photoemission values from three groups, mostly of simple oxides on GaN. A change of insulator within one group's values was 0.63 eV off, against 1.03 eV for predicting no change, but among the metal oxides alone it was hardly better than predicting no change. Barriers for electrons failed the same check (1.6 eV off, no better than no change), and oxynitrides, the interface's own dipole and the other properties are unchecked.", "properties": {"barrier for holes": {"bar": "missed, with an error in a change of 0.63 eV, where 0.5 was allowed and predicting no change gives 1.03", "least_change_taken_as_resolved": "0.65 eV"}}, "failed": {"barrier for electrons": "an error in a change of 1.63 eV, against a bar of 0.50 and 1.60 for predicting no change"}}, "known_limit": "Against 12 measured cases on GaN and SiC, ten of this method's conduction edges were within about 0.8 eV, as often high as low. MgO's was about 3 eV too low, and that of an oxide of Al and Ti 1.5 eV too high. So a change in the barrier for electrons between insulators was no better than predicting none.", "caveats": ["By our own rule, a cell is partly crystallised if its cations' strongest Bragg peak is over half a perfect crystal's. Glassy ones have 0.15 to 0.4 of it, and some lie between.", "The hybrid's gaps of these glasses can miss those of real films by about 2 eV either way. Silica's is 9.9 eV against a measured 8.9 (Afanas'ev and Stesmans, 2000), and MgO's barriers on GaN are 2.3 eV for holes and 0.1 for electrons, against a measured 1.2 and 2.8 (Supardan and colleagues, 2019)."], "quench_ps": 14.1, "partly_crystallised": false, "density_g_cm3": 4.927, "optical_permittivity_zz": 3.387, "gap_ev": {"r2scan": 4.683, "hse06": 5.804, "dielectric_dependent_pbe0": 6.959, "dielectric_dependent_pbe0_with_vibrations": 6.587}, "cations": {"La": {"anions_around": 7.045, "median_bond_angstrom": 2.505}, "Si": {"anions_around": 4.0, "median_bond_angstrom": 1.628}}, "largest_force_left_ev_angstrom": 0.04, "structure_from_learned_potential": {"lattice_angstrom": [[11.451, 0.0, 0.0], [0.0, 11.451, 0.0], [0.0, 0.0, 11.451]], "sites_fractional": [["O", 0.942, 0.8354, 0.0073], ["La", 0.3822, 0.4976, 0.8405], ["La", 0.5873, 0.9519, 0.9181], ["O", 0.7772, 0.5572, 0.6185], ["La", 0.6057, 0.6217, 0.0935], ["O", 0.747, 0.6419, 0.2254], ["O", 0.0438, 0.8074, 0.5513], ["La", 0.2305, 0.2643, 0.4695], ["O", 0.9066, 0.6409, 0.8845], ["Si", 0.9295, 0.8341, 0.4688], ["La", 0.8846, 0.7753, 0.2093], ["O", 0.9957, 0.488, 0.0313], ["O", 0.8846, 0.4068, 0.8512], ["O", 0.4209, 0.2646, 0.5766], ["O", 0.2468, 0.7169, 0.3919], ["La", 0.1033, 0.0047, 0.9759], ["O", 0.5295, 0.4802, 0.9662], ["O", 0.7722, 0.0635, 0.8941], ["La", 0.4439, 0.0728, 0.6711], ["O", 0.5517, 0.8656, 0.1096], ["O", 0.5821, 0.455, 0.2409], ["La", 0.0096, 0.1099, 0.2633], ["O", 0.3481, 0.7241, 0.9318], ["O", 0.3352, 0.306, 0.9146], ["O", 0.2718, 0.752, 0.7089], ["O", 0.163, 0.4684, 0.8241], ["O", 0.8173, 0.8853, 0.5378], ["O", 0.1489, 0.6623, 0.009], ["O", 0.0471, 0.6225, 0.2116], ["Si", 0.4121, 0.193, 0.9562], ["Si", 0.8837, 0.5113, 0.9453], ["Si", 0.3776, 0.7801, 0.7986], ["O", 0.3207, 0.6904, 0.1611], ["O", 0.8941, 0.7089, 0.4091], ["O", 0.1166, 0.9447, 0.7755], ["O", 0.2228, 0.4551, 0.392], ["Si", 0.3459, 0.7534, 0.2909], ["O", 0.6381, 0.9236, 0.7195], ["La", 0.694, 0.5631, 0.4067], ["O", 0.2939, 0.5017, 0.6432], ["O", 0.1105, 0.3497, 0.6256], ["O", 0.74, 0.2425, 0.0399], ["O", 0.5321, 0.4222, 0.707], ["Si", 0.7086, 0.2306, 0.5643], ["La", 0.4018, 0.6595, 0.5432], ["O", 0.0061, 0.0837, 0.6281], ["Si", 0.8566, 0.7772, 0.9133], ["La", 0.1346, 0.3112, 0.9668], ["La", 0.6179, 0.2585, 0.2233], ["O", 0.4622, 0.6844, 0.3301], ["Si", 0.2598, 0.7461, 0.044], ["Si", 0.8933, 0.3114, 0.3857], ["O", 0.1459, 0.1572, 0.1186], ["La", 0.0746, 0.5805, 0.4141], ["O", 0.7152, 0.884, 0.2806], ["O", 0.3285, 0.0832, 0.9823], ["Si", 0.1016, 0.5597, 0.0987], ["Si", 0.163, 0.4674, 0.682], ["O", 0.4779, 0.4822, 0.4815], ["O", 0.2218, 0.8757, 0.0685], ["O", 0.5529, 0.0431, 0.2734], ["O", 0.7577, 0.5115, 0.0025], ["Si", 0.626, 0.9506, 0.194], ["La", 0.6096, 0.9118, 0.4614], ["O", 0.7191, 0.7684, 0.9428], ["O", 0.0292, 0.2754, 0.379], ["La", 0.6914, 0.7142, 0.7043], ["O", 0.7418, 0.2533, 0.6999], ["La", 0.661, 0.3471, 0.8829], ["La", 0.3392, 0.085, 0.2009], ["O", 0.3395, 0.8927, 0.2933], ["La", 0.8999, 0.4096, 0.6477], ["La", 0.3709, 0.4557, 0.2607], ["La", 0.8222, 0.0254, 0.6969], ["O", 0.8384, 0.2446, 0.5041], ["O", 0.8745, 0.8302, 0.7824], ["O", 0.8833, 0.4488, 0.4163], ["O", 0.2361, 0.0875, 0.6322], ["La", 0.2171, 0.9258, 0.474], ["O", 0.0667, 0.5659, 0.6353], ["O", 0.7057, 0.0303, 0.1037], ["Si", 0.5049, 0.3782, 0.5742], ["O", 0.4103, 0.9138, 0.8134], ["O", 0.4818, 0.6918, 0.7563], ["O", 0.3814, 0.2644, 0.3038], ["O", 0.6042, 0.7163, 0.5249], ["La", 0.0705, 0.7447, 0.7447], ["O", 0.4165, 0.9218, 0.5371], ["O", 0.4808, 0.22, 0.078], ["O", 0.8259, 0.2516, 0.2789], ["O", 0.1087, 0.1605, 0.828], ["Si", 0.7944, 0.1134, 0.0246], ["O", 0.6529, 0.1033, 0.5499], ["O", 0.9772, 0.9143, 0.3589], ["Si", 0.1174, 0.0757, 0.7124], ["O", 0.5137, 0.1615, 0.8585], ["O", 0.9264, 0.0957, 0.0672], ["O", 0.2017, 0.4618, 0.1118], ["O", 0.6311, 0.3349, 0.5086], ["O", 0.1943, 0.086, 0.36]]}, "structure_after_r2scan": {"lattice_angstrom": [[11.333, 0.015, 0.079], [0.015, 11.539, 0.082], [0.079, 0.082, 11.56]], "sites_fractional": [["O", 0.921, 0.8177, 0.0078], ["La", 0.3878, 0.4927, 0.8559], ["La", 0.5749, 0.9474, 0.919], ["O", 0.7756, 0.5632, 0.619], ["La", 0.6066, 0.6346, 0.0987], ["O", 0.7495, 0.6551, 0.2309], ["O", 0.0456, 0.8144, 0.5644], ["La", 0.2472, 0.2777, 0.4629], ["O", 0.8951, 0.6294, 0.8822], ["Si", 0.9364, 0.8336, 0.4761], ["La", 0.8919, 0.7861, 0.2166], ["O", 0.9738, 0.4816, 0.0389], ["O", 0.8917, 0.4002, 0.8501], ["O", 0.4313, 0.2742, 0.5803], ["O", 0.2332, 0.7191, 0.3894], ["La", 0.0569, 0.9968, 0.977], ["O", 0.4487, 0.5362, 0.0305], ["O", 0.8062, 0.0478, 0.9092], ["La", 0.449, 0.075, 0.6675], ["O", 0.552, 0.8566, 0.112], ["O", 0.5896, 0.4534, 0.2472], ["La", 0.0104, 0.1142, 0.2782], ["O", 0.3068, 0.7269, 0.907], ["O", 0.3345, 0.2856, 0.9193], ["O", 0.272, 0.7729, 0.6804], ["O", 0.1701, 0.4584, 0.8239], ["O", 0.8164, 0.8787, 0.5404], ["O", 0.1238, 0.6567, 0.0055], ["O", 0.039, 0.6141, 0.2138], ["Si", 0.4459, 0.2037, 0.9547], ["Si", 0.8706, 0.502, 0.9434], ["Si", 0.3664, 0.7841, 0.7847], ["O", 0.2913, 0.6998, 0.1514], ["O", 0.9095, 0.7111, 0.4127], ["O", 0.1001, 0.9421, 0.7816], ["O", 0.2497, 0.4647, 0.3875], ["Si", 0.3271, 0.7499, 0.2807], ["O", 0.6351, 0.9312, 0.7204], ["La", 0.6948, 0.5651, 0.4082], ["O", 0.3034, 0.5102, 0.6514], ["O", 0.1225, 0.3573, 0.6151], ["O", 0.7849, 0.2312, 0.0456], ["O", 0.5454, 0.4076, 0.7331], ["Si", 0.7305, 0.2258, 0.5669], ["La", 0.3956, 0.6542, 0.53], ["O", 0.0094, 0.0832, 0.6271], ["Si", 0.8426, 0.7625, 0.9092], ["La", 0.128, 0.3057, 0.9637], ["La", 0.6217, 0.2651, 0.2148], ["O", 0.4428, 0.6714, 0.3089], ["Si", 0.2331, 0.7458, 0.0304], ["Si", 0.9008, 0.323, 0.3853], ["O", 0.1301, 0.1425, 0.1066], ["La", 0.079, 0.5689, 0.4081], ["O", 0.7185, 0.8992, 0.2706], ["O", 0.4148, 0.0837, 0.0204], ["Si", 0.0837, 0.5526, 0.0974], ["Si", 0.1711, 0.4689, 0.6828], ["O", 0.5073, 0.4929, 0.5138], ["O", 0.1951, 0.8767, 0.0475], ["O", 0.5391, 0.0375, 0.2727], ["O", 0.7356, 0.4951, 0.9863], ["Si", 0.6158, 0.9521, 0.1901], ["La", 0.6159, 0.9214, 0.4548], ["O", 0.7013, 0.7578, 0.9292], ["O", 0.0403, 0.2989, 0.3663], ["La", 0.6828, 0.721, 0.6941], ["O", 0.7661, 0.2329, 0.7023], ["La", 0.6888, 0.3107, 0.8799], ["La", 0.3316, 0.078, 0.2057], ["O", 0.3275, 0.8886, 0.2875], ["La", 0.902, 0.4207, 0.6462], ["La", 0.3739, 0.4616, 0.2202], ["La", 0.8303, 0.0139, 0.7011], ["O", 0.8597, 0.2513, 0.5059], ["O", 0.8704, 0.8184, 0.7814], ["O", 0.8841, 0.4573, 0.4194], ["O", 0.24, 0.0818, 0.6441], ["La", 0.2182, 0.9274, 0.4827], ["O", 0.0713, 0.5668, 0.6406], ["O", 0.6704, 0.0449, 0.0919], ["Si", 0.5241, 0.3799, 0.5961], ["O", 0.4032, 0.9147, 0.8111], ["O", 0.4727, 0.6925, 0.755], ["O", 0.3937, 0.2646, 0.2701], ["O", 0.5982, 0.7258, 0.5118], ["La", 0.0746, 0.7407, 0.7508], ["O", 0.4215, 0.9409, 0.5256], ["O", 0.5357, 0.2861, 0.0267], ["O", 0.8253, 0.2613, 0.2878], ["O", 0.1007, 0.1542, 0.8324], ["Si", 0.7982, 0.0931, 0.0415], ["O", 0.6711, 0.1041, 0.5415], ["O", 0.9843, 0.921, 0.3706], ["Si", 0.1154, 0.0719, 0.7173], ["O", 0.5301, 0.1588, 0.8449], ["O", 0.9008, 0.0363, 0.1204], ["O", 0.1855, 0.4549, 0.1057], ["O", 0.6517, 0.3374, 0.5321], ["O", 0.1968, 0.0964, 0.3696]]}, "run_times": ["r²SCAN and HSE06 on the channel's crystal in our DFT code (4 atoms): 11 s on 16 vCPUs (Intel Xeon).", "melt, quench and vibrations of the glass with PET-MAD, 6 runs (100 atoms): 1,531 to 2,599 s each on 4 vCPUs (AMD EPYC).", "r²SCAN relaxation of the glass in our DFT code, 6 runs (100 atoms): 172 to 604 s each on 16 vCPUs (AMD EPYC, Intel Xeon).", "levels of the glass in our DFT code, once with HSE06 and twice with dielectric-dependent PBE0, 6 runs (100 atoms): 292 to 605 s each on 16 vCPUs (AMD EPYC, Intel Xeon).", "melt and quench of the insulator on the channel with PET-MAD, 10 runs (285 atoms): 724 to 1,860 s each on 16 vCPUs (AMD EPYC, Intel Xeon).", "r²SCAN relaxation of the stack in our DFT code, 10 runs (375 atoms): 488 to 1,026 s each on 16 vCPUs (AMD EPYC, Intel Xeon)."]}